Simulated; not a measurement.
{"formula": "RbSrIrH6", "space_group": "F-43m", "property": "effective masses", "method": {"name": "r²SCAN without spin–orbit coupling or phonons, as the bare bands' conductivity masses, averaged over each edge's carriers at 300 K", "program": "The DFT code and BoltzTraP2 26.3.1"}, "notes": ["The distance to the next band is the least at one k-point, among the states within 0.1 eV of the edge.", "Spin–orbit coupling on its heavy atoms can change the masses markedly.", "Spin–orbit coupling splits a degenerate valence top, and in our tests on nine cubic crystals made the holes' density-of-states mass 1.8 times lighter.", "Values are capped at 50 mₑ. A heavier mass is only rough, and the interpolation's noise can make it far too light.", "The remaining notes are on the crystal's structure and ground state.", "The gap in r²SCAN is typically 20 to 30% too narrow, by our tests.", "With spin–orbit coupling a gap in r²SCAN is usually too narrow, so it needn't be nearer the real one than the gap without."], "caution": "Some of these results are doubtful; see the notes after them.", "structure": {"cell": {"a": 7.922}, "sites": [["Rb", "4a", 0, 0, 0], ["Sr", "4b", 0.5, 0.5, 0.5], ["Ir", "4c", 0.25, 0.25, 0.25], ["H", "24g", 0.0383, 0.25, 0.25]], "relaxed_in": "r²SCAN", "starting_structure": "a calculated one, made by putting other elements into a structure from the Materials Project or the Crystallography Open Database and relaxing it with the learned potential PET-OMat"}, "values": {"electron_mass_mₑ": 0.7, "electron_density_of_states_mass_mₑ": 1.5, "effective_density_of_conduction_states_at_300_K_per_cm3": 4.4e+19, "conduction_bottom_at": "X", "distance_to_the_next_conduction_band_eV": 1.9, "hole_mass_mₑ": "over 50", "hole_density_of_states_mass_mₑ": "over 50", "valence_top_at": "Γ", "distance_to_the_next_valence_band_eV": 0.0}, "ground_state": {"method": "r²SCAN", "program": "dft", "energy_above_hull_meV_per_atom": 0, "magnetic_order": "none"}, "notes_on_the_results": {"notes": ["Holes, whose edge lies at Γ: 86 mₑ in all directions. Their density-of-states mass, with all bands and valleys, is 56 mₑ. Three bands meet at the edge, to within 5 meV."], "on_the_method": {"known_error": "We have no test on bands as narrow as its holes', whose masses depend strongly on the functional, and whose real carriers often hop as small polarons."}}, "run_times": {"this_property": ["r²SCAN single point with band energies, 4 runs (9 atoms, 4×4×4 k-mesh): from 5 s (bands at 10 k-points) to 12 s (bands at 103 k-points) on 4 vCPUs (AMD EPYC), summing to 33 s.", "r²SCAN single point with band energies, 2 runs (9 atoms, 4×4×4 k-mesh, bands at 320 k-points): 8 s each on 16 vCPUs (AMD EPYC).", "BoltzTraP2, band interpolation and Boltzmann transport (9 atoms, 4 bands, 175 irreducible k-points): 12 s on 4 vCPUs (AMD EPYC).", "Together these used 7.3 vCPU-minutes."]}}